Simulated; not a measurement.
{"material": "amorphous SiO₂/largely crystalline HfO₂ with an oxide layer of 75% B and 25% Ti", "family": "dipole layers between amorphous silica and largely crystalline hafnia", "design": {"dopant": "B", "codopant": "Ti", "share": 25}, "added_cations_1e14_per_cm2": {"B": 5.44, "Ti": 1.81}, "method": "Learned potentials made this structure. NEP89 quenched the two films, and PET-MAD relaxed them, and then, with every mass set to 25 u, melted the middle of the stack at 5000 K, held it at 3200 K for 4.5 ps, cooled it to 1400 K in 9 ps and then to 100 K, and relaxed it. r²SCAN at 500 eV (PAW, Γ point, dipole correction) then relaxed it for up to 12 steps, towards 0.12 eV/Å. Atoms tagged 0 stayed where the potentials put them, and those tagged 2 moved as one body. The undoped stacks' and crystalline oxides' values were calculated beforehand in the DFT code, with the same PAW files. A threshold shift is the vacuum step of a blank, which is the same stack with a layer of HfO₂, less this stack's.", "check_against_measurements": "This method missed its check: for six elements, differences between mean shifts were 0.32 V off, where 0.25 was allowed and predicting no change gives 0.44. That supports a large change's direction, and not its size. The other quantities are unchecked. No measured shift was compared for B. Measured with Ti alone, in other stacks: about +0.25 V for 1 nm of its oxide (Maeng et al., Applied Physics Letters 96, 082905, 2010).", "limits": "There is no silicon channel, gate metal or fixed charge, and the layer was put at the interface by hand. The potentials have no explicit long-range electrostatics. PET-MAD's energies favour large dipoles more than r²SCAN's do, so it probably exaggerates differences between layers. The slab's free faces can set its gap. The melt's height is fixed by an assumed volume for each oxide, which the added thickness mostly repeats.", "note": "This is one small glass. Its step scatters from glass to glass by 0.6 to 1.2 V, depending on the layer, so only the mean of many is a prediction. A state's shares are as the DFT code divides it among the atoms, and another division would give other shares.", "zero_of_the_shifts": "The blank only adds HfO₂ to HfO₂, which should shift nothing, yet its vacuum step lies 0.26 ± 0.05 V from that of the stack with no layer, for an unknown cause. So the zero of these shifts is unsure by about that much, and those from the blank were mostly more negative than the measured ones. This layer's mean shift is negative from the blank and positive from the stack with no layer, so the calculation doesn't show which way it moves a threshold.", "threshold_shift_of_all_cells_V": {"mean": -0.088, "standard_error": 0.072, "cells": 128, "mean_from_the_stack_with_no_layer": 0.177}, "r2SCAN": {"vacuum_step_hafnia_less_silica_eV": -1.548, "slab_gap_eV": 3.384, "highest_filled_state_shares": {"O": 0.96, "Si": 0.0, "Hf": 0.04, "B": 0.0, "Ti": 0.0}, "lowest_empty_state_shares": {"O": 0.21, "Si": 0.0, "Hf": 0.03, "B": 0.01, "Ti": 0.75}, "threshold_shift_V": 0.183, "largest_force_left_eV_per_angstrom": 0.324, "dopants": {"B": {"effective_coordination_number": 3.12, "oxygen_bond_angstrom": 1.385, "share_of_its_oxygens_on_Si": 0.35, "share_of_its_oxygens_on_Hf": 0.59}, "Ti": {"effective_coordination_number": 4.45, "oxygen_bond_angstrom": 1.893, "share_of_its_oxygens_on_Si": 0.2, "share_of_its_oxygens_on_Hf": 0.9}}, "Si_O_Si_bridges": 44, "oxygens_on_one_Si": 9, "O_O_bonds": 0}, "structure_from_the_learned_potentials": {"cell_angstrom": [10.5, 10.5, 29.0], "elements": "O O O O O Si Si O Si Si Si Si O O O O O O Si O O O Si O Si Si O Si Si O O O O O O Si O O O O Si O O O O Si Si Si O O O Si Si Si O O O O O O O Si O O O Si O O Si Si O O Hf O O O Hf Hf O O O O Hf O O Hf O O Hf O Hf O O O Hf O O O O O Hf Hf O O O O O O O Hf O O O O O O O Hf Hf Hf Hf O O O O O Hf O O Hf Hf O O Hf Hf O O Hf Hf O Hf Hf O O O B O O B Ti O O O B B O O O O O B Ti O B O", "tags": "000111011101001011000011101100111010001100010100101011000010011110001111122112112121112111222211122221122222211211121122211122222212112112111221111111111111111111111", "positions_angstrom": [[0.65, 7.372, 8.79], [7.923, 1.244, 9.019], [8.606, 9.774, 6.006], [2.46, 1.804, 15.552], [2.847, 10.358, 11.141], [8.033, 6.662, 10.119], [7.054, 9.508, 6.449], [6.838, 6.866, 11.166], [8.133, 2.81, 9.377], [5.652, 5.964, 11.737], [3.577, 5.791, 7.381], [3.4, 9.945, 12.583], [9.646, 9.429, 8.314], [1.666, 3.479, 5.454], [8.98, 7.941, 10.286], [0.365, 2.667, 7.552], [0.402, 4.167, 11.99], [2.759, 8.527, 13.015], [6.63, 6.561, 7.184], [2.725, 1.775, 7.076], [2.504, 6.864, 6.782], [7.392, 6.573, 8.629], [1.568, 3.066, 11.858], [1.025, 1.615, 11.374], [6.768, 3.282, 12.2], [6.426, 0.661, 8.756], [5.78, 0.374, 10.199], [9.44, 4.072, 11.317], [10.016, 9.482, 6.746], [9.395, 3.806, 5.682], [9.561, 2.988, 10.112], [8.969, 5.435, 10.59], [3.087, 0.603, 13.731], [0.58, 0.2, 6.563], [5.444, 2.215, 12.055], [1.262, 1.297, 7.565], [8.175, 3.65, 7.994], [7.003, 2.709, 5.755], [7.009, 3.292, 10.458], [2.5, 6.342, 11.387], [0.353, 3.848, 6.406], [1.536, 0.612, 8.994], [5.041, 6.431, 7.473], [2.073, 2.78, 13.4], [3.737, 4.37, 6.635], [3.138, 6.962, 12.755], [5.783, 1.675, 6.064], [3.136, 2.977, 6.07], [8.432, 3.548, 12.463], [4.432, 2.27, 5.337], [1.204, 6.924, 17.627], [7.929, 3.869, 6.408], [3.168, 5.213, 10.385], [1.413, 0.284, 10.542], [6.676, 9.743, 8.022], [6.801, 7.912, 6.279], [5.627, 1.62, 7.699], [6.175, 0.134, 5.623], [4.75, 6.947, 12.641], [0.434, 5.36, 7.022], [0.163, 8.031, 6.329], [10.238, 8.538, 9.518], [0.464, 9.479, 10.627], [6.14, 4.724, 12.614], [2.754, 6.06, 14.038], [0.928, 6.899, 7.235], [2.892, 5.455, 8.813], [7.207, 5.324, 6.297], [5.884, 0.677, 11.786], [1.328, 2.591, 16.522], [4.764, 5.373, 10.518], [2.684, 3.73, 10.886], [9.506, 2.456, 18.312], [1.56, 0.067, 21.65], [10.305, 8.172, 23.66], [9.027, 0.296, 17.993], [4.709, 0.846, 15.835], [3.308, 1.484, 22.133], [1.131, 9.042, 15.584], [9.398, 4.441, 15.127], [6.809, 0.114, 23.605], [6.9, 9.191, 16.908], [10.306, 6.732, 22.136], [5.154, 2.894, 16.342], [3.378, 0.959, 20.016], [8.715, 5.564, 19.373], [5.056, 7.847, 21.846], [6.914, 9.413, 19.738], [1.573, 0.402, 19.442], [0.326, 9.224, 19.835], [5.057, 9.32, 23.235], [8.568, 5.318, 21.651], [3.307, 0.114, 23.606], [8.554, 7.844, 21.849], [8.234, 10.464, 16.132], [3.181, 6.671, 19.997], [8.643, 7.922, 18.777], [6.803, 8.173, 23.663], [5.057, 2.598, 21.843], [6.808, 5.363, 23.605], [5.057, 4.069, 23.234], [0.011, 5.475, 16.493], [9.298, 9.066, 15.387], [10.31, 5.363, 23.61], [3.307, 5.365, 23.608], [3.308, 8.174, 23.661], [8.568, 0.067, 21.651], [1.559, 5.317, 21.651], [10.309, 0.112, 23.608], [1.428, 7.537, 19.452], [10.17, 4.386, 18.333], [8.558, 2.595, 21.848], [5.031, 4.158, 18.841], [8.646, 1.242, 14.512], [2.418, 9.264, 18.492], [1.556, 7.845, 21.85], [6.438, 1.42, 19.923], [2.615, 8.363, 16.624], [3.306, 6.734, 22.135], [6.805, 6.734, 22.136], [1.558, 9.32, 23.236], [6.89, 2.648, 13.96], [10.225, 1.351, 19.969], [6.106, 6.358, 17.503], [5.062, 0.071, 21.65], [10.309, 2.923, 23.657], [8.558, 9.318, 23.235], [6.806, 2.924, 23.659], [1.56, 2.595, 21.846], [1.56, 4.069, 23.235], [8.902, 9.75, 19.689], [3.31, 2.923, 23.66], [7.927, 3.604, 19.145], [6.213, 2.665, 18.367], [6.806, 1.485, 22.135], [10.346, 6.486, 20.078], [7.806, 2.292, 16.936], [8.561, 4.069, 23.235], [4.986, 6.021, 19.37], [6.855, 6.429, 19.984], [5.084, 10.272, 19.535], [10.309, 1.482, 22.134], [5.058, 5.32, 21.649], [1.43, 1.875, 18.003], [8.372, 5.798, 17.234], [3.572, 5.833, 15.138], [3.953, 9.613, 15.976], [4.429, 4.762, 15.087], [2.464, 1.748, 14.146], [6.831, 8.089, 18.275], [4.984, 8.258, 18.838], [4.993, 10.012, 12.503], [7.302, 0.628, 12.596], [5.369, 4.112, 15.783], [10.459, 8.355, 15.377], [10.463, 7.006, 15.261], [6.458, 0.484, 14.949], [5.166, 0.847, 17.782], [6.701, 4.623, 15.967], [1.543, 4.166, 16.324], [7.07, 5.62, 16.861], [8.381, 3.044, 15.205], [3.541, 6.662, 16.193], [7.307, 1.211, 13.893], [10.225, 2.27, 16.309]]}, "structure_after_r2SCAN": {"cell_angstrom": [10.5, 10.5, 29.0], "elements": "O O O O O Si Si O Si Si Si Si O O O O O O Si O O O Si O Si Si O Si Si O O O O O O Si O O O O Si O O O O Si Si Si O O O Si Si Si O O O O O O O Si O O O Si O O Si Si O O Hf O O O Hf Hf O O O O Hf O O Hf O O Hf O Hf O O O Hf O O O O O Hf Hf O O O O O O O Hf O O O O O O O Hf Hf Hf Hf O O O O O Hf O O Hf Hf O O Hf Hf O O Hf Hf O Hf Hf O O O B O O B Ti O O O B B O O O O O B Ti O B O", "tags": "000111011101001011000011101100111010001100010100101011000010011110001111122112112121112111222211122221122222211211121122211122222212112112111221111111111111111111111", "positions_angstrom": [[0.65, 7.372, 8.79], [7.923, 1.244, 9.019], [8.606, 9.774, 6.006], [2.186, 1.545, 15.434], [2.827, 10.387, 11.153], [8.032, 6.635, 10.12], [7.054, 9.508, 6.449], [6.842, 6.773, 11.187], [8.14, 2.807, 9.36], [5.66, 5.868, 11.762], [3.577, 5.791, 7.381], [3.432, 9.885, 12.529], [9.646, 9.429, 8.314], [1.666, 3.479, 5.454], [8.955, 7.932, 10.281], [0.365, 2.667, 7.552], [0.401, 4.113, 12.019], [2.79, 8.48, 12.944], [6.63, 6.561, 7.184], [2.725, 1.775, 7.076], [2.504, 6.864, 6.782], [7.392, 6.573, 8.629], [1.556, 3.009, 11.822], [0.948, 1.577, 11.366], [6.755, 3.178, 12.123], [6.426, 0.661, 8.756], [5.665, 0.301, 10.104], [9.452, 4.055, 11.308], [10.016, 9.482, 6.746], [9.395, 3.806, 5.682], [9.567, 2.994, 10.086], [8.996, 5.427, 10.591], [3.274, 0.56, 13.727], [0.58, 0.2, 6.563], [5.406, 2.121, 11.954], [1.262, 1.297, 7.565], [8.175, 3.65, 7.994], [7.003, 2.709, 5.755], [6.981, 3.263, 10.41], [2.541, 6.158, 11.609], [0.353, 3.848, 6.406], [1.536, 0.612, 8.994], [5.041, 6.431, 7.473], [2.17, 2.68, 13.309], [3.737, 4.37, 6.635], [3.205, 6.912, 12.906], [5.783, 1.675, 6.064], [3.136, 2.977, 6.07], [8.415, 3.494, 12.403], [4.432, 2.27, 5.337], [1.068, 6.661, 17.406], [7.929, 3.869, 6.408], [3.151, 5.166, 10.403], [1.385, 0.267, 10.533], [6.676, 9.743, 8.022], [6.801, 7.912, 6.279], [5.627, 1.62, 7.699], [6.175, 0.134, 5.623], [4.8, 6.83, 12.734], [0.434, 5.36, 7.022], [0.163, 8.031, 6.329], [10.22, 8.524, 9.513], [0.465, 9.449, 10.624], [6.119, 4.599, 12.611], [2.902, 6.366, 14.444], [0.928, 6.899, 7.235], [2.892, 5.455, 8.813], [7.207, 5.324, 6.297], [5.851, 0.595, 11.662], [1.137, 2.382, 16.379], [4.745, 5.329, 10.541], [2.629, 3.664, 10.795], [9.305, 2.226, 18.14], [1.299, -0.237, 21.37], [10.044, 7.869, 23.38], [8.898, 0.038, 17.8], [4.781, 0.39, 15.48], [3.046, 1.18, 21.854], [1.255, 8.662, 15.507], [9.368, 4.221, 14.887], [6.548, -0.19, 23.325], [6.827, 9.072, 16.578], [10.044, 6.428, 21.857], [5.077, 2.498, 15.89], [3.13, 0.697, 19.747], [8.414, 5.301, 19.134], [4.795, 7.543, 21.567], [6.629, 9.116, 19.416], [1.319, 0.131, 19.202], [0.067, 8.948, 19.551], [4.796, 9.016, 22.955], [8.307, 5.015, 21.371], [3.046, -0.189, 23.327], [8.293, 7.541, 21.569], [8.27, 10.302, 15.888], [2.979, 6.438, 19.681], [8.379, 7.643, 18.478], [6.542, 7.869, 23.383], [4.795, 2.294, 21.563], [6.547, 5.059, 23.326], [4.796, 3.766, 22.954], [-0.119, 5.271, 16.317], [9.452, 8.963, 15.252], [10.049, 5.06, 23.33], [3.046, 5.061, 23.328], [3.047, 7.871, 23.381], [8.307, -0.237, 21.371], [1.298, 5.013, 21.371], [10.048, -0.191, 23.328], [1.175, 7.259, 19.225], [9.961, 4.137, 18.166], [8.296, 2.292, 21.568], [4.859, 3.915, 18.335], [8.684, 1.062, 14.254], [2.246, 9.028, 18.295], [1.295, 7.541, 21.57], [6.182, 1.142, 19.623], [2.744, 8.025, 16.571], [3.044, 6.431, 21.856], [6.543, 6.43, 21.857], [1.296, 9.016, 22.956], [6.889, 2.426, 13.777], [9.984, 1.086, 19.755], [6.072, 6.201, 17.009], [4.801, -0.233, 21.37], [10.048, 2.619, 23.378], [8.296, 9.015, 22.956], [6.544, 2.62, 23.38], [1.299, 2.292, 21.567], [1.298, 3.765, 22.956], [8.641, 9.45, 19.433], [3.048, 2.619, 23.38], [7.677, 3.338, 18.882], [6.02, 2.372, 18.034], [6.545, 1.182, 21.855], [10.065, 6.236, 19.803], [7.668, 1.965, 16.706], [8.299, 3.765, 22.955], [4.653, 5.82, 18.698], [6.49, 6.12, 19.59], [4.818, 10.034, 19.241], [10.047, 1.178, 21.854], [4.797, 5.016, 21.369], [1.177, 1.679, 17.856], [8.285, 5.492, 16.95], [3.623, 5.629, 15.4], [4.02, 9.141, 15.619], [4.377, 4.58, 14.997], [2.47, 1.646, 14.096], [6.627, 7.91, 17.875], [4.704, 8.059, 18.281], [5.023, 9.895, 12.407], [7.341, 0.526, 12.307], [5.323, 3.766, 15.51], [10.527, 8.117, 15.245], [10.346, 6.785, 15.054], [6.545, 0.198, 14.626], [4.943, 0.558, 17.482], [6.651, 4.262, 15.731], [1.399, 3.945, 16.185], [7.012, 5.359, 16.512], [8.358, 2.839, 15.008], [3.568, 6.091, 16.694], [7.369, 1.016, 13.638], [10.035, 2.062, 16.131]]}, "run_times": ["melt and quench of 2 cells with the learned potential PET-MAD, 64 runs (165 atoms): 2,406 to 5,073 s each on 4 vCPUs (AMD EPYC, Intel Xeon).", "r²SCAN relaxation, 128 runs (165 atoms): 118 to 1,093 s each on 16 vCPUs (AMD EPYC, Intel Xeon).", "HSE06 single point, 4 runs (165 atoms): 463 to 652 s each on 16 vCPUs (AMD EPYC, Intel Xeon)."]}